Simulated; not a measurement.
{"material": "amorphous Ge₃₁In₁₈S₄₁Te₁₀", "nominal_atomic_percent": {"Ge": 31.0, "In": 18.0, "S": 41.0, "Te": 10.0}, "how_its_cells_were_made": "A learned potential (a NEP) cooled 6 melts of about 100 atoms (starting temperature 1200 K) at 0.7 K/ps, under 0.3 GPa, and another, PET-MAD, annealed them. VASP, in r²SCAN+rVV10 without spin, then relaxed each glass's atoms and volume at 0 K. The melts were cooled under a load, which was chosen to bring six trial glasses near their measured densities. So fast a quench leaves more disorder than a real glass has, and the composition may really crystallise or unmix.", "cells": 6, "density": {"method": "The volume that VASP's r²SCAN+rVV10 gave after the learned potential's quench.", "known_error": "It was about 4% under the measured density in 32 chalcogenide glasses and films.", "g_per_cm3": 4.54}, "thermal_conductivity": {"method": "Calculated by the harmonic theory of Allen and Feldman, in r²SCAN+rVV10 without spin, by our plane-wave PAW DFT code. That relaxed each cell's atoms again at its volume, to 0.003 eV/Å, and found its force constants by perturbation theory, at 300 eV and Γ. They were interpolated to 4×4×4 wavevectors, with the long-ranged forces of the Born charges. Those forces are left out in cells 1, 4 and 6, where the filled and empty levels at that k-point, which may be a defect's, lie within 0.5 eV, and the levels there are smeared by 0.05 eV. A mode's diffusivity sums its couplings to the others by the heat flux, and we gave that sum's delta function a Gaussian's standard deviation of 0.47 to 0.49 meV, which is four spacings of the lower half of the modes. The modes have Bose–Einstein statistics, and the structure is frozen at every temperature. Anharmonicity, the long free paths of sound waves, any electrons' heat and a film's interfaces are left out.", "known_error": "It usually reads low, and it failed its check on changes. For about 35 chalcogenide glasses and films at room temperature, it gave a median of about 0.75 of the measured value, and 0.6 to 1.15 for eight in ten. Most bulk selenides read about 0.7, as did Ge₂Sb₂Te₅, the best-measured film, while one laboratory's films and two Te-rich glasses mostly read high. It followed the changes among bulk Ge–Ga–Se glasses, but among like tellurides it did worse than assuming none. Other temperatures are unchecked, and many such glasses soften or crystallise below 600 K.", "numerical_tests": "In tests on about ten chalcogenide cells, another k-point moved the value at 300 K by up to 4%, and the recommended 500 eV by about 1% at most. Leaving out the Born charges' forces lowered it by 2 to 6%. VASP's force constants, with our own sum, gave 7% more in one cell. Twice the atoms moved GeSe₂'s by −1 ± 3%.", "at_300_k_w_per_m_k": 0.225, "its_standard_error_over_the_cells": 0.004, "by_cell_at_300_k_w_per_m_k": {"1": 0.214, "2": 0.223, "3": 0.238, "4": 0.213, "5": 0.223, "6": 0.238}, "thermal_diffusivity_at_300_k_mm2_per_s": 0.147, "by_temperature_w_per_m_k": {"100 K": 0.19, "150 K": 0.209, "200 K": 0.217, "250 K": 0.222, "300 K": 0.225, "400 K": 0.228, "500 K": 0.229, "600 K": 0.23}}, "minimum_thermal_conductivity": {"method": "Cahill and Pohl's formula, for comparison, with the speeds of sound from Voigt's averages of VASP's r²SCAN+rVV10 elastic constants. For those a learned potential proposed how the ions follow a strain.", "known_error": "It reads high. For about 35 chalcogenides, the value at 300 K was a median 1.3 times the measured one, and 1.1 to 2.1 for eight in ten. Such cells' Young's moduli average about 14% under the measured ones, so the speeds are probably a little low.", "longitudinal_and_transverse_speeds_km_per_s": [3.26, 1.77], "at_300_k_w_per_m_k": 0.43, "at_high_temperature_w_per_m_k": 0.44}, "thermodynamics": {"method": "Our harmonic sums over the same r²SCAN+rVV10 modes of our DFT code, at constant volume.", "known_error": "They weren't checked against measurements. They leave out anharmonicity, expansion, the glass transition and the configurational entropy.", "heat_capacity_j_per_g_k": {"100 K": 0.231, "150 K": 0.285, "200 K": 0.312, "250 K": 0.328, "300 K": 0.337, "400 K": 0.347, "500 K": 0.352, "600 K": 0.355}, "vibrational_entropy_at_300_k_j_per_k_and_mole_of_atoms": 37.2, "zero_point_energy_mev_per_atom": 30.8}, "vibrations": {"method": "Our sums over the same harmonic r²SCAN+rVV10 modes and Allen–Feldman diffusivities of our DFT code, with the cells pooled. A participation ratio is 1 where all atoms share a mode's energy equally.", "known_error": "They weren't checked against measurements. In four cells of various glasses, VASP's wavenumbers agreed within about 5 cm⁻¹ (root mean square). So small a cell describes the lowest band poorly, and overstates a localised mode's participation ratio.", "columns": ["per cent of the modes", "their mean diffusivity in mm²/s", "per cent of the conductivity at 300 K", "their mean participation ratio at Γ", "per cent of the infrared intensity at Γ, by the Born charges of cells 2, 3 and 5"], "by_wavenumber_per_cm": {"0 to 50": [11.0, 0.389, 31.1, 0.31, 2.0], "50 to 100": [23.5, 0.216, 36.7, 0.4, 7.0], "100 to 150": [16.8, 0.117, 14.0, 0.32, 10.5], "150 to 200": [12.7, 0.071, 6.2, 0.22, 14.2], "200 to 250": [11.1, 0.057, 4.1, 0.17, 20.0], "250 to 300": [12.0, 0.065, 4.9, 0.16, 26.2], "300 to 350": [9.2, 0.047, 2.6, 0.11, 15.9], "350 to 400": [3.5, 0.015, 0.3, 0.04, 4.2], "400 to 450": [0.2, 0.001, 0.0, 0.03, 0.0]}}, "dielectric_response": {"method": "Perturbation theory in r²SCAN+rVV10 by our DFT code, on one shifted k-point, with the ions' part from the harmonic modes at Γ. One soft mode can dominate that part in a cell, so these are medians over cells 2, 3 and 5.", "known_error": "These weren't checked against measurements, and defect levels in a quenched cell's gap can inflate them. In 99 chalcogenide cells the electronic constant was a median 6% above that of a method in VASP, and the static one 9%. In cells 2, 3 and 5, the program warned that the k-points may be too few for this response.", "electronic_dielectric_constant": 11.2, "static_dielectric_constant": 24.5, "mean_born_charges_e": {"Ge": 2.25, "In": 3.14, "S": -2.53, "Te": -2.03}}, "run_times": ["r²SCAN+rVV10 relaxation, perturbation theory and Allen–Feldman sums in our DFT code, 3 runs (100 atoms): 581 to 770 s each on 16 vCPUs (AMD EPYC).", "r²SCAN+rVV10 relaxation, perturbation theory with a field and Allen–Feldman sums in our DFT code, 3 runs (100 atoms): 631 to 706 s each on 16 vCPUs (AMD EPYC)."]}